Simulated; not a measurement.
{"formula": "MnCr2Se3S", "space_group": "Cm", "property": "lattice thermal conductivity", "of": {"temperature_K": 600}, "method": {"name": "the phonons' Boltzmann equation with three-phonon, four-phonon and isotope scattering but none by spins, and wave-like tunnelling between branches, on forces from r²SCAN", "program": "The DFT code, phono3py 4.13 and FourPhonon 1.3, with our own scripts for the force constants", "known_error": "In our test of r²SCAN near 300 K on 44 crystals that are bonded in three dimensions, it lay typically 13% above single crystals' measured values and 50% above polycrystals', and one in ten was off by a factor of 2. None of those was a metal or a magnet, or held hydrogen."}, "notes": ["Se and S are ordered here on sites with like surroundings, over which a real sample may mix them at random. The conductivity is the ordered model's. Scattering by disorder is left out, so the disordered alloy's may be several times lower, above all where it mixes unlike masses.", "The conductivity is a mean over directions, for the perfect lattice as it is at 0 K, whether or not that survives to this temperature.", "The force constants were fitted to the forces in 100 randomly displaced supercells, with Born charges found by perturbation theory with PBEsol+U, on the crystal as relaxed in that, with a U of 2.8 eV on Cr and 3.9 eV on Mn.", "The forces are those of the antiferromagnetic state that was calculated, at 0 K. Heat that the spins carry is left out, and so is their scattering of phonons. That scattering would lower the lattice's part, above all where the spins are disordered. In our test at 300 K, MnF₂, MnO and MnTe, and NiO and Fe₂O₃ with a U, came out at 0.7 to 1.4 times their measured conductivities, but Cr₂O₃ at 3.4 times.", "The strongest bonds set the cubic forces' share, which says little of a loosely held atom.", "The carriers' medians are weighted by the heat that each mode carries, and that of the free path needn't be the product of the other two. These medians follow whichever modes still carry the heat, so more scattering can raise them.", "The carriers' speed along a direction is only its part that way, and the figures that name no direction are of the mean.", "Branches are counted from the lowest at each wavevector.", "The phonons' mesh has 1,530 wavevectors, and a listed mode's share of the heat is that of all its equivalent wavevectors together. The modes nearest Γ also stand for the longer waves that the mesh misses, so their shares, and those of the lowest frequencies, depend on the mesh.", "Tunnelling between branches is in the conductivity, and is left out of the shares of the heat and of the medians.", "An element's sites are numbered in the order in which the structure lists them.", "The heat capacity and the diffusivity too are the vibrations' alone.", "Wavevectors q are in the reciprocal axes of the conventional cell.", "The remaining notes are on the crystal's structure and ground state.", "r²SCAN can choose the wrong magnetic order, or give one to a crystal that really has none."], "caution": "The crystal's structure or ground state is in some doubt; see the notes after the results.", "values": {"conductivity_W_per_m_K": 2.1, "conductivity_by_axis_W_per_m_K": {"a": 1.4, "b": 3.0, "c": 1.9}, "principal_conductivities_W_per_m_K": [1.2, 1.9, 3.0], "isotopically_pure_conductivity_W_per_m_K": 2.1, "conductivity_in_100_nm_grains_W_per_m_K": 1.7, "conductivity_by_axis_within_one_100_nm_grain_W_per_m_K": {"a": 1.2, "b": 2.6, "c": 1.6}, "frequency_below_which_heat_is_carried_in_100_nm_grains_cm-1": {"50%": 69, "90%": 138}, "percent_of_heat_by_the_lowest_three_branches_in_100_nm_grains": 78, "lattice_thermal_diffusivity_mm2_per_s": 1.0, "isochoric_heat_capacity_MJ_per_m3_K": 2.05, "heat_carriers": {"median_free_path_nm": 10, "median_speed_km_per_s": 2.5, "median_lifetime_ps": 4.1, "percent_of_heat_capacity_that_carries_half_the_heat": 1.7}, "heat_carriers_along_the_best_direction": {"median_speed_km_per_s": 1.8, "median_lifetime_ps": 3.6, "percent_of_heat_capacity_that_carries_half_the_heat": 1.8}, "heat_carriers_along_the_worst_direction": {"median_speed_km_per_s": 1.6, "median_lifetime_ps": 5.2, "percent_of_heat_capacity_that_carries_half_the_heat": 0.58}, "frequency_below_which_heat_is_carried_cm-1": {"50%": 62, "90%": 129}, "percent_of_heat_by_frequency_cm-1": {"0 to 40": 27, "40 to 60": 20, "60 to 80": 19, "80 to 100": 13, "100 to 120": 9, "120 to 140": 5, "140 to 160": 2, "160 to 180": 1, "over 180": 5}, "percent_of_heat_by_branch": {"1": 22, "2": 29, "3": 30, "4": 3, "5": 4, "6": 2, "7 to 21": 10}, "modes_that_carry_the_most_heat": [{"branch": 3, "at": "q = (0, 1/17, 0)", "equivalent_wavevectors": 2, "frequency_cm-1": 28, "speed_km_per_s": 5.1, "lifetime_ps": 27, "percent_of_heat": 2.6}, {"branch": 3, "at": "q = (1/5, 0, 0)", "equivalent_wavevectors": 2, "frequency_cm-1": 24, "speed_km_per_s": 4.3, "lifetime_ps": 31, "percent_of_heat": 2.0}, {"branch": 3, "at": "q = (1/5, 1/17, −1/9)", "equivalent_wavevectors": 4, "frequency_cm-1": 42, "speed_km_per_s": 4.9, "lifetime_ps": 13, "percent_of_heat": 2.0}, {"branch": 3, "at": "q = (1/5, 0, −1/9)", "equivalent_wavevectors": 2, "frequency_cm-1": 30, "speed_km_per_s": 4.6, "lifetime_ps": 21, "percent_of_heat": 1.8}, {"branch": 3, "at": "q = (0, 1/17, 1/9)", "equivalent_wavevectors": 4, "frequency_cm-1": 40, "speed_km_per_s": 4.7, "lifetime_ps": 9.1, "percent_of_heat": 1.3}, {"branch": 2, "at": "q = (0, 1/17, 1/9)", "equivalent_wavevectors": 4, "frequency_cm-1": 25, "speed_km_per_s": 3.0, "lifetime_ps": 20, "percent_of_heat": 1.1}, {"branch": 3, "at": "q = (0, 0, 1/9)", "equivalent_wavevectors": 2, "frequency_cm-1": 32, "speed_km_per_s": 4.8, "lifetime_ps": 12, "percent_of_heat": 1.1}, {"branch": 1, "at": "q = (1/5, 1/17, 0)", "equivalent_wavevectors": 4, "frequency_cm-1": 20, "speed_km_per_s": 2.6, "lifetime_ps": 25, "percent_of_heat": 1.1}], "heat_capacity_weighted_anharmonic_linewidth_percent_of_frequency": 3.0, "cubic_forces_at_classical_thermal_displacements_percent_of_harmonic": 24, "four_phonon_percent_of_heat_carrying_phonons_scattering": 11, "tunnelling_percent_of_conductivity": 9}, "structure": {"cell": {"a": 13.469, "b": 3.651, "c": 6.307, "beta": 116.4}, "sites": [["Mn", "2a", 0, 0, 0], ["Cr", "2a", 0.2494, 0, 0.2541], ["Cr", "2a", 0.735, 0, 0.7711], ["Se", "2a", 0.3581, 0, 0.7086], ["Se", "2a", 0.6286, 0, 0.3158], ["Se", "2a", 0.865, 0, 0.2079], ["S", "2a", 0.1357, 0, 0.8337]], "relaxed_in": "r²SCAN", "starting_structure": "a calculated one from the Materials Project"}, "ground_state": {"method": "r²SCAN", "program": "dft", "energy_above_hull_meV_per_atom": 30, "magnetic_order": "antiferromagnetic"}, "notes_on_the_results": {"notes": ["The direction of the lowest principal value lies 6° from the normal to b and c.", "The conductivity would be 14% higher without four-phonon scattering, and 1% lower in the relaxation-time approximation.", "Our own correction for the longest sound waves, which phono3py's mesh samples poorly, gives 9% of the conductivity.", "The grains' walls are taken to scatter every phonon. The conductivity in grains includes 0.18 W/(m K) of tunnelling, which was calculated again with the walls' scattering added to the modes' widths. The values by axis within one grain include tunnelling.", "Tunnelling isn't calculated again for the mean values without four-phonon scattering and with one isotope of each element, but is held at 0.18 W/(m K).", "By the fitted force constants, the lowest optical mode at Γ is 101 cm⁻¹, moving the atoms mostly along b, with 73% of its kinetic energy on Mn and 16% on Se (15% on Se3); and the lowest mode of the waves that double the cell, at q = (0, 0, 1/2), is 49 cm⁻¹, moving the atoms mostly along a, with 53% of its kinetic energy on Se (26% on Se3 and 14% on Se2), 24% on Cr (12% on Cr2 and 12% on Cr1) and 13% on Mn. A mode can be low because its atoms are heavy, so these shares needn't show which atom is held most loosely.", "A separate calculation of its harmonic spectrum, by frozen waves, found no imaginary mode at its own wavevectors.", "The remaining notes are on the crystal's structure and ground state.", "Without a U, the gap in r²SCAN of a compound with moments on an open d shell can be several times too narrow."]}, "run_times": {"this_property": ["Drawing of randomly displaced supercells: 2 s on 4 vCPUs (AMD EPYC).", "r²SCAN single point, 104 runs (spin-polarised): from 20 s (42 atoms, 10 k-points) to 2.0 min (70 atoms, 16 k-points) on 16 vCPUs, summing to 86 min.", "PBEsol+U single point (14 atoms, 36 k-points, spin-polarised): 15 s on 4 vCPUs (AMD EPYC).", "PBEsol+U single point, 2 runs (14 atoms, spin-polarised): 12 s (150 k-points) and 20 s (192 k-points) on 16 vCPUs (AMD EPYC).", "PBEsol+U relaxation (14 atoms, 72 k-points, spin-polarised, 5 steps): 23 s on 16 vCPUs (AMD EPYC).", "PBEsol+U single point with band energies, 2 runs (14 atoms, 150 k-points, spin-polarised): 19 s (bands at 23 k-points) and 40 s (bands at 155 k-points) on 16 vCPUs (AMD EPYC).", "PBEsol+U DFPT permittivity and Born charges with their ground state (14 atoms, 150 k-points, further k-points of its own for the field's response, spin-polarised): 99 s on 16 vCPUs (AMD EPYC).", "phono3py and FourPhonon, phonon Boltzmann transport with three-phonon scattering and randomly sampled four-phonon processes, after a fit of force constants to given forces (7 atoms, 1,530 three-phonon q-points): 6.1 min on 16 vCPUs (AMD EPYC).", "Together these used 25 vCPU-hours."]}}